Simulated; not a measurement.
{"formula": "C12H6N2S3", "space_group": "P-1", "property": "relaxed structure and formation energy", "method": {"name": "r²SCAN+rVV10", "program": "dft", "known_error": "On molecular and organic crystals with hydrogen in our tests, none with a Hubbard U, it put 14 formation energies 0.1 eV per atom below their measured enthalpies, and made volumes 5% too small, on average. Its competing phases and elements may have used any of our builds. Put on one zero, their energies agreed within 0.13 meV per atom in nine of ten, but about one magnetic run in fifty ended in another state."}, "notes": ["The hull is built from a list of measured and predicted phases of these elements, in the same method. Most of those were relaxed by a learned potential and then loosely by DFT, which in a few left the potential's cell as it was.", "The formation energy leaves out zero-point energy, which matters with so much hydrogen.", "The cohesive energy is relative to free atoms, and not to free molecules.", "An organic compound can lie far above the hull and still keep, since its bonds change only over high barriers.", "The groups are judged by their atoms' distances, and leave out bonds to metals.", "A label such as C1 counts that element's sites, in the structure's order.", "The formation energy is relative to graphite, H₂ molecules, N₂ molecules and orthorhombic S₈.", "Our list of phases has no other structure of this formula, so none was compared."], "caution": "Some of these results are doubtful; see the notes after them.", "structure": {"cell": {"a": 6.693, "b": 9.259, "c": 9.449, "alpha": 102.51, "beta": 97.79, "gamma": 101.04}, "sites": [["C", "2i", 0.0339, 0.1166, 0.2765], ["C", "2i", 0.0448, 0.2389, 0.4], ["C", "2i", 0.1023, 0.7942, 0.5169], ["C", "2i", 0.1202, 0.0079, 0.7324], ["C", "2i", 0.2126, 0.3165, 0.136], ["C", "2i", 0.2366, 0.4403, 0.2631], ["C", "2i", 0.2538, 0.485, 0.9921], ["C", "2i", 0.2596, 0.5143, 0.8524], ["C", "2i", 0.2874, 0.6082, 0.1189], ["C", "2i", 0.298, 0.6616, 0.8395], ["C", "2i", 0.3267, 0.7582, 0.1029], ["C", "2i", 0.331, 0.7837, 0.9652], ["H", "2i", 0.1368, 0.7223, 0.421], ["H", "2i", 0.1623, 0.1153, 0.815], ["H", "2i", 0.2341, 0.4182, 0.7575], ["H", "2i", 0.3036, 0.6848, 0.7323], ["H", "2i", 0.3502, 0.851, 0.2003], ["H", "2i", 0.3572, 0.8986, 0.9515], ["N", "2i", 0.2178, 0.3393, 0.0047], ["N", "2i", 0.2759, 0.5815, 0.2538], ["S", "2i", 0.1993, 0.1281, 0.149], ["S", "2i", 0.2289, 0.4119, 0.4413], ["S", "2i", 0.2483, 0.9753, 0.588]], "relaxed_in": "r²SCAN+rVV10", "before_relaxation": {"source": "a measured one from the Crystallography Open Database", "space_group": "P-1", "cell": {"a": 6.876, "b": 9.361, "c": 9.508, "alpha": 101.96, "beta": 95.96, "gamma": 104.09}, "sites": [["C", "2i", 0.0284, 0.1127, 0.279], ["C", "2i", 0.039, 0.2346, 0.4009], ["C", "2i", 0.1101, 0.8006, 0.5186], ["C", "2i", 0.1264, 0.0124, 0.7295], ["C", "2i", 0.2172, 0.3149, 0.1376], ["C", "2i", 0.2372, 0.4386, 0.2622], ["C", "2i", 0.2556, 0.4825, 0.9915], ["C", "2i", 0.2613, 0.5114, 0.8516], ["C", "2i", 0.2833, 0.6048, 0.1151], ["C", "2i", 0.2931, 0.6572, 0.8357], ["C", "2i", 0.3176, 0.7544, 0.0954], ["C", "2i", 0.3218, 0.7795, 0.9593], ["H", "2i", 0.1369, 0.7417, 0.4385], ["H", "2i", 0.1642, 0.1024, 0.7998], ["H", "2i", 0.2407, 0.4262, 0.7707], ["H", "2i", 0.2986, 0.6784, 0.7438], ["H", "2i", 0.3307, 0.8341, 0.1802], ["H", "2i", 0.3401, 0.8792, 0.9443], ["N", "2i", 0.2234, 0.3361, 0.0064], ["N", "2i", 0.2719, 0.5791, 0.2511], ["S", "2i", 0.2016, 0.1275, 0.155], ["S", "2i", 0.228, 0.4093, 0.4405], ["S", "2i", 0.2591, 0.9837, 0.5873]]}}, "values": {"formation_energy_eV_per_atom": 0.127, "energy_above_hull_meV_per_atom": 272, "cohesive_energy_eV_per_atom": 5.32, "band_gap_eV": 1.98, "gap_is_direct": true, "least_direct_gap_eV": 1.98, "density_g_per_cm3": 1.65, "volume_Å3_per_atom": 11.99, "magnetic_order": "none", "covalent_groups_of_non_metals_per_formula_unit": {"C12H6N2S3": 1}, "dimensions_of_bonding": 0, "is_polar": false, "nearest_neighbours_Å": {"C–H": 1.08, "C–N": 1.31, "C–C": 1.37, "C–S": 1.71}, "neighbours": {"C1 and C2": "2 C at 1.37 to 1.42 Å (113° apart) and 1 S at 1.75 Å", "C3 and C4": "1 H at 1.08 Å, 1 C at 1.37 Å and 1 S at 1.71 Å (C–C–S 110 to 111°)", "C5 and C6": "1 N at 1.31 Å, 1 C at 1.44 Å (N–C–C 121 to 122°) and 1 S at 1.76 to 1.77 Å", "C7 and C9": "1 N at 1.36 Å and 2 C at 1.41 to 1.42 Å", "C8, C10, C11 and C12": "1 H at 1.08 to 1.09 Å and 2 C at 1.37 to 1.41 Å (C–C–C 120 to 121°)", "H1, H2, H3, H4, H5 and H6": "1 C at 1.08 to 1.09 Å", "N1 and N2": "2 C at 1.31 to 1.36 Å (118° apart)", "S1, S2 and S3": "2 C at 1.71 to 1.77 Å (93 to 101° apart)"}, "lowest_mixture_of_other_formulas": [{"formula": "C", "share_of_atoms": 0.507}, {"formula": "(NH4)2S5", "space_group": "P2_1/c", "share_of_atoms": 0.38, "formation_energy_eV_per_atom": -0.3, "structure_is_from": "the Materials Project"}, {"formula": "C3H6N6", "space_group": "P2_1/c", "share_of_atoms": 0.072, "formation_energy_eV_per_atom": -0.23}, {"formula": "(NH4)2S", "space_group": "Fm-3m", "share_of_atoms": 0.04, "formation_energy_eV_per_atom": -0.377, "structure_is_from": "OQMD"}], "energy_above_that_mixture_meV_per_atom": 272}, "measured": ["Measured at 150 K: a = 6.876 Å, b = 9.361 Å, c = 9.508 Å, α = 101.96°, β = 95.96° and γ = 104.09° (Skabara et al., Journal of Materials Chemistry, 2000; COD 7203991). The relaxed volume is 3.8% smaller. In the measured cell, the relaxed fractional coordinates put every atom but H within 0.10 Å of its measured place, and every H within 0.23 Å. A measured place of H is often rough, above all where it was found with X-rays, which hardly see H and put it too near the atom that it is bonded to.", "Measured: volume 12.46 Å³/atom (150 K, diffraction)."], "notes_on_the_results": {"notes": ["DFT reaches this structure both by itself and after a learned potential has taken the relaxation's first steps. No distortion of lower symmetry was looked for, except any that an order of spins or orbitals brings, so the crystal may be unstable against one.", "The strongest bonds, judged by their lengths, form separate C₁₂H₆N₂S₃ groups, and the shortest contact between those is H–N at 2.24 Å. Between atoms other than H it is C–C at 3.22 Å.", "No moments survive from a start with parallel spins.", "The band gap is direct, at a point near k = (0.05, 0.25, −0.41). The conduction bands are as low at the zone-boundary point k = (0, 0.5, −0.5), to within 0.01 eV. Here k is in the reciprocal axes of the conventional cell.", "In our tests on crystals of molecules, so narrow a gap in r²SCAN+rVV10 was typically 25 to 40% narrower than HSE06's, which may itself be too narrow."]}, "run_times": {"relaxation_and_ground_state": ["The learned potential PET-MAD, first guess at the structure, which DFT may not use (46 atoms): 23 s on 4 vCPUs (Intel Xeon).", "r²SCAN+rVV10 single point, 2 runs (46 atoms, 16 k-points, spin-polarised): 15 s each on 16 vCPUs (AMD EPYC).", "r²SCAN+rVV10 relaxation, 5 runs (46 atoms): from 10 s (24 k-points, 2 steps) to 29 s (12 k-points, 10 steps) on 16 vCPUs (AMD EPYC), summing to 1.8 min.", "r²SCAN+rVV10 single point with band energies, 3 runs (46 atoms, 24 k-points): from 9 s (bands at 15 k-points) to 20 s (bands at 77 k-points) on 16 vCPUs (AMD EPYC), summing to 42 s.", "Together these used 49 vCPU-minutes."]}}